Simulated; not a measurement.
{"formula": "Ce3Pb5Sn2", "space_group": "Cmmm", "property": "Mössbauer parameters", "of": {"nucleus": "119Sn"}, "method": {"name": "r²SCAN", "program": "dft", "known_error": "In our tests its isomer shifts missed 27 measured ones by 0.12 mm/s on average, and its splittings were typically a quarter off, and too large for tin(II)."}, "notes": ["The parameters are for atoms at rest. Velocities are for the γ ray of 23.87 keV. The splitting has the sign of eQVzz, for the excited level's tabulated quadrupole moment Q of −132 mb (Stone, IAEA, INDC(NDS)-0833, 2021).", "The hyperfine field rests on the calculated magnetic order, leaves out its orbital and dipolar parts, and isn't given as a value. At Sb in Pd₂MnSb it was 15% too large (Phys. Rev. C 13, OSTI 7362589).", "The isomer shift is against CaSnO₃ or SnO₂, from the density at the nucleus by a straight line that is fitted to the measured shifts of 27 sites. How well it ranks similar crystals hasn't been tested.", "Spin–orbit coupling is left out, which can move the gradients at and beside Ce, Pb and Sn. In our tests it moved some heavy elements' by next to nothing, and Bi's in Bi₂Se₃ by over half.", "The gradients are those of the magnetic state, whose order, uneven filling of the orbitals or slight distortion can give a site a gradient or an asymmetry that the structure's symmetry forbids.", "The remaining notes are on the crystal's structure and ground state.", "r²SCAN leaves the 4f electron of trivalent Ce at the Fermi level, which can make an insulator a metal. A partly filled 4f shell has several states in r²SCAN, and a calculation can end in one that is up to 0.1 eV per atom above the lowest.", "r²SCAN can give a metal moments that are too large, or that the real one lacks, and can choose the wrong order."], "caution": "The crystal's structure or ground state is in some doubt; see the notes after the results.", "structure": {"cell": {"a": 4.616, "b": 26.542, "c": 4.801}, "sites": [["Ce", "2a", 0, 0, 0], ["Ce", "4i", 0, 0.1881, 0], ["Pb", "2c", 0.5, 0, 0.5], ["Pb", "4i", 0, 0.4046, 0], ["Pb", "4j", 0, 0.0979, 0.5], ["Sn", "4j", 0, 0.2875, 0.5]], "relaxed_in": "r²SCAN", "starting_structure": "a calculated one from the Open Quantum Materials Database"}, "values": {"sites": {"Sn": {"isomer_shift_mm_per_s": 2.21, "quadrupole_splitting_mm_per_s": 1.76, "Vzz_1e21_V_per_m2": -19.7, "asymmetry": 0.69, "Vzz_axis": "along c", "contact_hyperfine_field_T": null}}}, "ground_state": {"method": "r²SCAN", "program": "dft", "energy_above_hull_meV_per_atom": 0, "magnetic_order": "ferrimagnetic", "kind_of_order_is_decided_in_this_method": false}, "notes_on_the_results": {"notes": ["At Sn the calculation gives a contact hyperfine field of −9.3 T, counted as positive along the crystal's net spin moment.", "By Löwdin's projections, Sn's valence shell holds 1.46 s and 2.72 p electrons, of which the p orbital along the axis of Vzz holds 1.08 electrons, and the two across it 0.82 each on average. These counts move charge from anions to cations, so they compare only between sites with like neighbours, and to about 0.03 electron. In our tests such counts followed large changes of a gradient, but not always those of about 10%. In a few test crystals an s electron was worth about +3.6 mm/s of shift, and a p electron −0.4.", "The remaining notes are on the crystal's structure and ground state.", "The magnetic order is undecided, since the lowest states are too close to rank with confidence."]}, "run_times": {"this_property": ["r²SCAN single point with electric field gradients, 2 runs (10 atoms, spin-polarised): 4.3 min (630 k-points) and 9.4 min (1,440 k-points) on 16 vCPUs (Intel Xeon).", "r²SCAN single point (10 atoms, 450 k-points, spin-polarised): 3.4 min on 16 vCPUs (Intel Xeon).", "Together these used 4.6 vCPU-hours."]}}